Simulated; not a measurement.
{"formula": "Pb5Bi2Se8", "space_group": "P-3m1", "property": "Bader charges", "method": {"name": "r²SCAN+rVV10, with Bader's analysis of the density", "program": "our DFT code", "known_error": "In our tests on over 100 crystals, our DFT code's and VASP's mean charges of an element differed by 0.01 e in the median, and by about 0.3 e at most, in perchlorates, where our DFT code's match a calculation with all the electrons."}, "notes": ["Sites are numbered by element in the order of the structure's list, and are given only where an element's atoms differ by 0.05 e or more.", "A Bader charge is not an oxidation state: in a salt it's usually smaller, and in an alloy it also counts how the atoms share the space.", "Our own script averages the atoms' charges, and gives any maximum of the density on a bond between two like atoms of a non-metal or metalloid to those atoms.", "The values leave out spin–orbit coupling.", "The remaining notes are on the crystal's structure and ground state.", "The ground state's two gaps alone don't show whether spin–orbit coupling has inverted the bands.", "Without spin–orbit coupling, the gap in r²SCAN+rVV10 of a compound of Pb, Bi or Po can be far wider than the real one, as it is in PbTe and Bi₂Te₃.", "With spin–orbit coupling a gap in r²SCAN+rVV10 is usually too narrow, unless the bands are inverted, so it needn't be nearer the real one than the gap without."], "values": {"mean_charges_e": {"Pb": 0.94, "Bi": 1.11, "Se": -0.87}, "charges_of_unlike_sites_e": {"Se1": -0.94, "Se2": -0.92, "Se3": -0.66, "Se4": -0.94}, "mean_basin_volumes_Å3": {"Pb": 25.4, "Bi": 25.0, "Se": 32.1}}, "structure": {"cell": {"a": 4.269, "c": 27.502}, "sites": [["Pb", "1a", 0, 0, 0], ["Pb", "2d", "1/3", "2/3", 0.1314], ["Pb", "2d", "1/3", "2/3", 0.7368], ["Bi", "2c", 0, 0, 0.3972], ["Se", "2c", 0, 0, 0.197], ["Se", "2d", "1/3", "2/3", 0.3284], ["Se", "2d", "1/3", "2/3", 0.5492], ["Se", "2d", "1/3", "2/3", 0.9344]], "relaxed_in": "r²SCAN+rVV10", "starting_structure": "a calculated one, made by putting other elements into a structure from the Materials Project or the Crystallography Open Database and relaxing it with the learned potential PET-OMat"}, "ground_state": {"method": "r²SCAN+rVV10", "program": "our DFT code", "energy_above_hull_meV_per_atom": 4, "magnetic_order": "none"}, "run_times": {"this_property": ["Our DFT code, r²SCAN+rVV10 single point with Bader charges (15 atoms, 144 k-points): 15 s on 16 vCPUs (Intel Xeon)."]}}